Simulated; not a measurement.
{"formula": "CoMnGaO4", "space_group": "P4_122", "property": "refractive index and optical absorption", "method": {"name": "r²SCAN+U by independent particles, moved to HSE06's gap, without excitons, local fields, phonons or spin–orbit coupling", "program": "dft", "known_error": "We have no test on magnets, and in our tests on 54 other crystals with direct gaps over 1.2 eV, it missed the refractive index measured below the gap by 3% on average."}, "notes": ["The onsets share the error of HSE06's gap. In our tests on 44 magnetic insulators of 3d metals, HSE06 missed the measured gap, mostly an edge of absorption, by 0.7 eV on average, and was usually too wide.", "The remaining notes are on the crystal's structure and ground state.", "In our tests on oxides, the gap in r²SCAN with a U missed measured ones by 0.5 eV on average, and was about as often too wide as too narrow.", "r²SCAN+U can choose the wrong magnetic order, or give one to a crystal that really has none."], "caution": "Some of these results are doubtful; see the notes after them.", "structure": {"cell": {"a": 5.81, "c": 8.808}, "sites": [["Co", "4c", 0.2483, 0.2483, 0.375], ["Mn", "4a", 0, 0.2523, 0], ["Ga", "4b", 0.5, 0.2508, 0], ["O", "8d", 0.0298, 0.2484, 0.752], ["O", "8d", 0.2502, 0.4804, 0.9841]], "relaxed_in": "r²SCAN+U (U = 2.3 eV on Co and 1.7 eV on Mn)", "starting_structure": "a calculated one from the Open Quantum Materials Database"}, "values": {"refractive_index_at_long_wavelengths": 2.07, "electronic_permittivity": 4.31, "refractive_index_at_589_nm": 2.2, "refractive_index_at_589_nm_by_polarisation": {"across c": 2.28, "along c": 2.03}, "birefringence_at_long_wavelengths": 0.184, "birefringence_at_589_nm": 0.249, "abbe_number": null, "onset_of_direct_absorption_at_1_per_μm_eV": 2.28, "onset_above_band_gap_eV": 0.37, "onset_of_direct_absorption_at_10_per_μm_eV": 3.47, "direct_absorption_at_589_nm_per_μm": 0.22, "efficiency_of_an_ideal_solar_cell_0.5_μm_thick_by_direct_absorption_percent": 14.5}, "ground_state": {"method": "r²SCAN+U", "program": "dft", "energy_above_hull_meV_per_atom": 19, "magnetic_order": "ferrimagnetic"}, "notes_on_the_results": {"notes": ["Every transition is moved up by 1.29 eV, which makes the least direct gap 1.96 eV, as in HSE06. The band gap in HSE06 is 1.91 eV, and without phonons nothing is absorbed between the two.", "The transition across r²SCAN+U's least direct gap, at M, is forbidden or nearly so: its Kane energy 2|p|²/m is under 0.01 eV. No transition at that point up to 3.0 eV higher has a mean Kane energy of 1 eV.", "Direct absorption that is under 1 per μm, but can still matter in a thick piece, begins at the least direct gap of 1.96 eV.", "The polarisations' onsets lie close together: their spread, from where one reaches 1 per μm to where all do, is 0.01 eV.", "Up to 9 eV, the mean ε₂, smoothed by 0.1 eV, has peaks of 0.51 at 2.6 eV, 1.8 at 3.6 eV, 3.4 at 6.1 eV and 4.6 at 7.3 eV.", "Light of 589 nm lies above the direct gap, so the index there is the real part of a complex one, which we haven't tested and which can change fast with the wavelength. The mean index rises by 0.0509 from 656 to 486 nm, for an Abbe number of 23.5, which doesn't count, since the crystal absorbs at or near those wavelengths.", "Sunlight (AM1.5G) offers 16.8 mA/cm² above the band gap of 1.91 eV, of which a film 500 nm thick on a mirror, with no reflection at its front, absorbs 9.8. With only the radiative loss of a perfect absorber with that gap, a film's efficiency would be 14.5%. That is as uncertain as the absorption near the edge.", "The shift exceeds the gap that it corrects, so the strength of the absorption near the edge is uncertain. Where that absorption is strong, the index is uncertain too, even at long wavelengths. In a magnet one shift for all transitions is crude, and those within an ion's own shell, which colour many such crystals, are missing."]}, "run_times": {"this_property": ["HSE06 single point (28 atoms, 32 k-points, spin-polarised): 81 s on 16 vCPUs (AMD EPYC).", "r²SCAN+U single point with independent-particle optics (28 atoms, 150 k-points, 75-point k-mesh for the optics, 251 bands, k·p interpolation between the k-points, spin-polarised): 91 s on 16 vCPUs (AMD EPYC).", "r²SCAN+U single point with independent-particle optics (28 atoms, 150 k-points, 1 k-point for the optics, 75 empty bands, spin-polarised): 1.7 min on 16 vCPUs (AMD EPYC).", "Together these used 73 vCPU-minutes."]}}